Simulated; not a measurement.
{"formula": "W4PCl11", "space_group": "P1", "property": "band gap", "method": {"name": "HSE06, without phonons or spin–orbit coupling", "program": "dft", "known_error": "In our one test on a magnet of a 4d or 5d metal HSE06's gap was about 2 eV wider than the measured one, and in 44 magnetic insulators of 3d metals it missed by 0.7 eV on average."}, "notes": ["Those differ slightly, which adds to the error of any difference between the runs, and can by itself fail a check.", "Whether the gap is direct is judged in the zone of the magnetic cell, which is twice as large as the crystal's primitive cell and folds its bands.", "Spin–orbit coupling, which is left out, may change this gap.", "An atomic sphere holds only a third to three quarters of a 4d or 5d ion's spin.", "The remaining notes are on the crystal's structure and ground state.", "The magnetic orders were compared without spin–orbit coupling, which is strong on W, and can change which is lowest.", "r²SCAN+U+rVV10 can choose the wrong magnetic order, or give one to a crystal that really has none.", "With a U, an order of the d orbitals can distort a crystal far more than it really does."], "caution": "The crystal's structure or ground state is in some doubt; see the notes after the results.", "structure": {"cell": {"a": 8.303, "b": 8.381, "c": 11.746, "alpha": 85.38, "beta": 85.39, "gamma": 78.63}, "sites": [["W", "1a", 0, 0, 0], ["W", "1a", 0.0026, 0.9951, 0.7504], ["W", "1a", 0.2446, 0.9053, 0.2444], ["W", "1a", 0.2574, 0.8904, 0.4873], ["W", "1a", 0.5747, 0.5735, 0.4886], ["W", "1a", 0.5844, 0.5601, 0.2455], ["W", "1a", 0.6728, 0.3253, 0.7499], ["W", "1a", 0.6778, 0.321, 0.0007], ["P", "1a", 0.3234, 0.653, 0.3714], ["P", "1a", 0.9246, 0.2457, 0.8618], ["Cl", "1a", 0.011, 0.9929, 0.3808], ["Cl", "1a", 0.0834, 0.7594, 0.1354], ["Cl", "1a", 0.0838, 0.4039, 0.8457], ["Cl", "1a", 0.089, 0.7542, 0.6321], ["Cl", "1a", 0.1668, 0.1433, 0.1053], ["Cl", "1a", 0.1692, 0.1322, 0.6062], ["Cl", "1a", 0.1725, 0.4861, 0.3891], ["Cl", "1a", 0.2394, 0.8994, 0.8683], ["Cl", "1a", 0.3993, 0.0607, 0.3495], ["Cl", "1a", 0.4288, 0.4127, 0.6321], ["Cl", "1a", 0.4349, 0.4031, 0.1369], ["Cl", "1a", 0.4904, 0.8056, 0.1174], ["Cl", "1a", 0.4983, 0.8144, 0.602], ["Cl", "1a", 0.5157, 0.1742, 0.8933], ["Cl", "1a", 0.5777, 0.5589, 0.8691], ["Cl", "1a", 0.6778, 0.3284, 0.3809], ["Cl", "1a", 0.7426, 0.7159, 0.3486], ["Cl", "1a", 0.7587, 0.0831, 0.6368], ["Cl", "1a", 0.7606, 0.0829, 0.1347], ["Cl", "1a", 0.8162, 0.4891, 0.6074], ["Cl", "1a", 0.824, 0.4846, 0.1064], ["Cl", "1a", 0.8504, 0.8391, 0.8939]], "relaxed_in": "r²SCAN+U+rVV10 (U = 3 eV on W)", "starting_structure": "a calculated one from the Materials Project"}, "values": {"band_gap_eV": 1.3, "gap_type": "indirect", "least_direct_gap_eV": 1.33, "band_gap_with_spin_orbit_eV": null, "sizes_of_the_largest_moments_within_atomic_spheres_μB": {"W": 1.54}}, "ground_state": {"method": "r²SCAN+U+rVV10", "program": "dft", "energy_above_hull_meV_per_atom": 94, "band_gap_eV": 1.96, "band_gap_with_spin_orbit_eV": 1.88, "magnetic_order": "antiferromagnetic"}, "notes_on_the_results": {"notes": ["HSE06 with spin–orbit coupling isn't set up here for magnets. The change that the coupling makes in r²SCAN+U+rVV10 would leave a gap of 1.23 eV, but what it does to this partly filled shell there needn't hold in HSE06.", "The remaining notes are on the crystal's structure and ground state.", "The crystal's structure is within 0.1 Å of space group Cm.", "The crystal's relaxation began in space group C2/m with 32 atoms in the primitive cell, and didn't keep that symmetry.", "Another structure of this formula, one from the Materials Project in space group Cmcm, lies 16 meV per atom below the crystal.", "Another structure of this formula, one from the Materials Project in space group C2/m, lies 14 meV per atom below the crystal.", "The lowest calculated mixture of competing phases rests on the fitted energy of W, with which that metal's compounds are usually off by 0.1 eV for each of its atoms, and seldom by over 0.3. Alloys and other metal-rich compounds of W are left out in r²SCAN+U+rVV10, and one of them might lower the mixture.", "A U works against bonds between atoms of Mo or W, and favours moments in their place. In this crystal, atoms of Mo or W have moments, and their polyhedra share edges or faces. Not all such neighbours really bond. But if these do, their moments, their couplings and the gap may be false, and a form with shorter bonds may be more stable.", "The gap in r²SCAN+U+rVV10 may be too narrow, but a U on Mo or W can also open a gap in a crystal that is really a metal."]}, "run_times": {"this_property": ["HSE06 single point with band energies (64 atoms, 4 k-points, bands at 1 k-point, spin-polarised): 3.8 min on 32 vCPUs (AMD EPYC).", "PBEsol+U single point, 2 runs (64 atoms, 4 k-points, spin-polarised): 17 s each on 16 vCPUs.", "PBEsol+U search for the lowest filling of the orbitals (64 atoms, 4 k-points, spin-polarised, light settings): 1.8 min on 16 vCPUs (Intel Xeon).", "HSE06 single point with band energies (64 atoms, 4 k-points, bands at 1 k-point, spin-polarised): 55 min on 32 vCPUs (AMD EPYC).", "Together these used 32 vCPU-hours."]}}